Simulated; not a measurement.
{"series": "Exchange of hydroxide, oxide or water for C₂H₅NO₂, to give M(VI) with 2 × glycinate, at a net charge of −2", "what_changes": "the element M", "about": "These values are gathered from the members' own records, and the series may have further members that aren't given here. A pair of members is compared in the methods that have both. The methods disagree on it if two put it in opposite orders, each by more than any stated margin, and it's otherwise too close to tell if one is within that margin. Signs are counted likewise. A percentage is null where the mean size is within the margin. Agreement between methods doesn't show that they're right.", "quantities": [{"quantity": "log₁₀ K of exchange, with 12 outer waters", "methods_and_checks": ["Single points in def2-TZVPD and SMD water, with any CCSD(T) in a local approximation (DLPNO) and near its basis limit, on B3LYP-D4's structures and vibrations of the lowest forms that a learned potential proposed, at 25 °C. Any CCSD(T) has ωB97M-V's outer waters. All methods share their arrangements, which scatter by about 6 kJ/mol a solute, so small differences between members may be chance. We found too few measured constants of this sort to check it. As a rough guide, this is the check of our binding constants. Against 553 binding constants that were measured, or follow from measured constants, ωB97M-V's values with 12 outer waters were 2.5 powers of ten off on average (50% of their mean size), with a mean error of +1.8.", "The local approximation can err more for a metal's oxo ions than for other species. On seven such reactions it was within 0.04 eV of canonical CCSD(T) for four, and off by 1.0, 2.2 and 2.3 powers of ten for the rest, the last being for HMnO₄'s pKa with no outer waters, which it puts at −2.0 against the canonical −4.3 (about 50% off)."], "members": [{"member": "Mo", "note": "[MoO₃(C₂H₄NO₂)(OH)]²⁻ + C₂H₅NO₂ ⇌ [MoO₃(C₂H₄NO₂)₂]²⁻ + H₂O.", "PBE0-D3(BJ)": 3.6, "r²SCAN-D4": 4.7}, {"member": "W", "note": "[WO₃(C₂H₄NO₂)(OH)]²⁻ + C₂H₅NO₂ ⇌ [WO₃(C₂H₄NO₂)₂]²⁻ + H₂O.", "ωB97M-V": -0.1, "PBE0-D3(BJ)": -0.7, "r²SCAN-D4": -2.4, "CCSD(T)": 0.7}]}, {"quantity": "log₁₀ K of exchange, with no outer waters", "methods_and_checks": ["Single points in def2-TZVPD and SMD water, with any CCSD(T) in a local approximation (DLPNO) and near its basis limit, on B3LYP-D4's structures and vibrations of the lowest forms that a learned potential proposed, at 25 °C. Each species' form was chosen by ωB97M-V, allowing for outer waters, and so needn't be its lowest without them, or in another method. We found too few measured constants of this sort to check it. As a rough guide, this is the check of our binding constants. Against 553 binding constants that were measured, or follow from measured constants, ωB97M-V's values with no outer waters were 9.3 powers of ten off on average (185% of their mean size), with a mean error of +9.3.", "The local approximation can err more for a metal's oxo ions than for other species. On seven such reactions it was within 0.04 eV of canonical CCSD(T) for four, and off by 1.0, 2.2 and 2.3 powers of ten for the rest, the last being for HMnO₄'s pKa with no outer waters, which it puts at −2.0 against the canonical −4.3 (about 50% off)."], "members": [{"member": "Mo", "note": "[MoO₃(C₂H₄NO₂)(OH)]²⁻ + C₂H₅NO₂ ⇌ [MoO₃(C₂H₄NO₂)₂]²⁻ + H₂O.", "ωB97M-V": 4.6, "PBE0-D3(BJ)": 3.1, "r²SCAN-D4": 3.0, "LC-ωPBE-D3(BJ)": 4.6}, {"member": "W", "note": "[WO₃(C₂H₄NO₂)(OH)]²⁻ + C₂H₅NO₂ ⇌ [WO₃(C₂H₄NO₂)₂]²⁻ + H₂O.", "ωB97M-V": 3.2, "PBE0-D3(BJ)": 3.5, "r²SCAN-D4": 2.3, "LC-ωPBE-D3(BJ)": 3.5, "CCSD(T)": 4.0}]}, {"quantity": "the product's shortest bond from the centre to that ligand, in Å", "methods_and_checks": ["B3LYP-D4 in C-PCM water, with no outer waters. Each species' form was chosen by ωB97M-V, allowing for outer waters, and so needn't be its lowest without them, or in another method."], "members": [{"member": "Mo", "note": "In [MoO₃(C₂H₄NO₂)₂]²⁻.", "B3LYP-D4": 2.211}, {"member": "W", "note": "In [WO₃(C₂H₄NO₂)₂]²⁻.", "B3LYP-D4": 2.186}]}]}